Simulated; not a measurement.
{"formula": "InGa2MoO6", "space_group": "C2/c", "property": "magnetic ordering temperature, exchange couplings and magnons", "method": {"name": "r²SCAN+U (U = 2.7 eV on Mo) fit to collinear orders' energies, with a classical Monte Carlo", "program": "The DFT code and UppASD 6.0.2", "known_error": "On oxides and fluorides with a U it was mostly too low, and came within a quarter of the measured ordering temperature for 7 of 9 in our first test but only 1 of 11 in a second, where it gave 0.1 to 2 times the measured one, and it was far too high for a ferromagnetic iodide."}, "notes": ["These values belong to the calculated collinear order, which may well not be the real one, and another order would have others.", "The couplings are from the energies of collinear orders, with the relaxed crystal held. 16 runs were made, in cells of up to 40 atoms. The k-meshes have 20 to 40 points.", "The model leaves out anisotropy, which can hold a collinear order against a small gain.", "The Curie–Weiss temperature is much rougher than an ordering temperature, and can have the wrong sign where couplings compete.", "A coupling's neighbours are the number of such pairs that an atom of its first site has, on average.", "With the same couplings, quantum spins S would have mean-field and Curie–Weiss temperatures (S + 1)/S times as large as these classical ones.", "With a U the couplings and magnons may still be too strong. Classical spins order too low, which can hide that in the temperature.", "The remaining notes are on the crystal's structure and ground state.", "The gap in r²SCAN+U may be too narrow, but a U on Mo or W can also open a gap in a crystal that is really a metal.", "r²SCAN+U can choose the wrong magnetic order, or give one to a crystal that really has none."], "caution": "Some of these results are doubtful; see the notes after them.", "values": {"neel_temperature_K": null, "mean_field_temperature_K": null, "curie_weiss_temperature_K": -20, "model_keeps_the_order": false, "magnon_bandwidth_meV": null, "mean_spins_with_what_they_induce_μB": {"Mo": 3.0}, "chief_couplings": [{"pair": "Mo–Mo", "distance_Å": 4.98, "neighbours": 2, "spins": "opposed", "J_meV": -0.89}, {"pair": "Mo–Mo", "distance_Å": 5.17, "neighbours": 2, "spins": "opposed", "J_meV": -0.36}, {"pair": "Mo–Mo", "distance_Å": 5.49, "neighbours": 2, "spins": "parallel", "J_meV": -0.73}, {"pair": "Mo–Mo", "distance_Å": 5.79, "neighbours": 2, "spins": "opposed", "J_meV": -0.5}, {"pair": "Mo–Mo", "distance_Å": 5.99, "neighbours": 2, "spins": "opposed", "J_meV": -0.18}, {"pair": "Mo–Mo", "distance_Å": 6.7, "neighbours": 4, "spins": "parallel", "J_meV": 0.05}, {"pair": "Mo–Mo", "distance_Å": 8.12, "neighbours": 4, "spins": "parallel", "J_meV": -0.02}]}, "structure": {"cell": {"a": 9.703, "b": 9.253, "c": 5.492, "beta": 99.87}, "sites": [["In", "4e", 0, 0.0945, 0.25], ["Ga", "8f", 0.1888, 0.4103, 0.3001], ["Mo", "4e", 0, 0.7248, 0.25], ["O", "8f", 0.1147, 0.093, 0.6302], ["O", "8f", 0.1163, 0.258, 0.1121], ["O", "8f", 0.1373, 0.4258, 0.6109]], "relaxed_in": "r²SCAN+U (U = 2.7 eV on Mo)", "starting_structure": "a calculated one from the Alexandria database"}, "ground_state": {"method": "r²SCAN+U", "program": "dft", "energy_above_hull_meV_per_atom": 17, "magnetic_order": "antiferromagnetic"}, "notes_on_the_results": {"notes": ["They are fitted to E = −Σ J e·e over pairs of unit vectors, so a positive J favours parallel spins. There are 7 couplings, out to 8.1 Å, which take in those of longer bonds. The fit misses the energies by 0.01 meV per spin, where those energies span 3.9 meV per spin.", "All of one atom's couplings add up to: Mo +2.56 meV. In such a sum each counts as positive where it favours this order. In the model, parallel spins lie 3.9 meV per spin above this order, with the structure held.", "Cooled in UppASD, the model ends in a spiral or canted state, 0.21 meV per spin below this order. That gain is 14.3% of the cooled state's energy. In that state the Mo–Mo pairs at 4.98 Å that are opposed in this order have a mean cosine of −0.62, and the Mo–Mo pairs at 5.49 Å that are parallel in this order have a mean cosine of −0.22.", "In a classical Monte Carlo (UppASD) the cooled state orders at 6.6 K, against 11 K in mean field. Since that state isn't the collinear order that was calculated, neither of its temperatures is given as a value."]}, "run_times": {"this_property": ["r²SCAN+U single point, 2 runs (20 atoms, 40 k-points, spin-polarised): 19 to 31 s each on 4 vCPUs (AMD EPYC).", "r²SCAN+U single point, 14 runs (40 atoms, spin-polarised): from 12 s (20 k-points) to 28 s (24 k-points) on 16 vCPUs (AMD EPYC), summing to 4.2 min.", "UppASD, classical Heisenberg Monte Carlo temperature scan with the model's ground state (2 spins and 18 couplings per cell, supercells of some thousands of spins): 3.6 min on 16 vCPUs (AMD EPYC).", "Together these used 2.1 vCPU-hours."]}}